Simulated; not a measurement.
{"formula": "Pb2ZnO2Cl2", "space_group": "C2/m", "property": "refractive index and optical absorption", "method": {"name": "r²SCAN+rVV10 by independent particles, moved to HSE06's gap, without excitons, local fields, phonons or spin–orbit coupling", "program": "dft", "known_error": "In our tests on 54 crystals with direct gaps over 1.2 eV, it missed the refractive index measured below the gap by 3% on average, while Abbe numbers were about a quarter too high, and absorption near the edge was often only half the measured."}, "notes": ["Local fields would lower the index and the absorption most for light polarised perpendicular to its layers. In our tests on four layered semiconductors, that index less the one within the layers was 0.2 to 0.6 too high, so a large birefringence may be half the real one, and a small one many times too small or of the wrong sign. If p, d or f levels of Pb form a band edge, spin–orbit coupling mixes them, which can brighten a weak or forbidden transition, though not one that parity forbids, and can shrink the spread between polarisations.", "The onsets share the error of HSE06's gap. In our tests on ten halides of Tl or Pb, HSE06 without spin–orbit coupling missed the measured gap by 0.3 eV on average, either way.", "In our tests on five halides of Tl or Pb, HSE06's gap with the coupling was 0.4 to 1.0 eV narrower than the measured one.", "Coordinates of k are in the reciprocal axes of the conventional cell.", "The remaining notes are on the crystal's structure and ground state.", "The gap in r²SCAN+rVV10 is typically 20 to 30% too narrow, by our tests.", "With spin–orbit coupling a gap in r²SCAN+rVV10 is usually too narrow, so it needn't be nearer the real one than the gap without."], "caution": "Some of these results are doubtful; see the notes after them.", "values": {"refractive_index_at_long_wavelengths": 2.17, "electronic_permittivity": 4.72, "refractive_index_at_589_nm": 2.25, "refractive_index_at_589_nm_by_polarisation": {"perpendicular to the ab plane": 2.21, "along b": 2.26, "along a": 2.27}, "birefringence_at_long_wavelengths": 0.057, "birefringence_at_589_nm": 0.066, "abbe_number": 21, "onset_of_direct_absorption_at_1_per_μm_eV": 3.69, "onset_above_band_gap_eV": 0.15, "onset_of_direct_absorption_at_10_per_μm_eV": 4.72, "direct_absorption_at_589_nm_per_μm": 0, "efficiency_of_an_ideal_solar_cell_0.5_μm_thick_by_direct_absorption_percent": 0.5}, "structure": {"cell": {"a": 11.461, "b": 3.786, "c": 7.493, "beta": 121.8}, "sites": [["Pb", "4i", 0.1871, 0, 0.7551], ["Zn", "2a", 0, 0, 0], ["O", "4i", 0.1821, 0, 0.063], ["Cl", "4i", 0.4378, 0, 0.7089]], "relaxed_in": "r²SCAN+rVV10", "starting_structure": "a calculated one, made by putting other elements into a structure from the Materials Project or the Crystallography Open Database and relaxing it with the learned potential PET-OMat"}, "ground_state": {"method": "r²SCAN+rVV10", "program": "dft", "energy_above_hull_meV_per_atom": 6, "magnetic_order": "none"}, "notes_on_the_results": {"notes": ["Every transition is moved up by 0.60 eV, which makes the least direct gap 3.65 eV, as in HSE06. The band gap in HSE06 is 3.53 eV, and without phonons nothing is absorbed between the two.", "The transition across r²SCAN+rVV10's least direct gap, at a point near k = (1.06, 0, −0.28), is weak: its Kane energy 2|p|²/m is 0.77 eV, as a mean over polarisations. The first transition at that point whose mean Kane energy is 1 eV or more lies 1.09 eV higher.", "Some polarisation reaches 1 per μm at 3.65 eV, and at 4.50 eV all of them do, a spread of 0.85 eV. The first polarisation lies at 50° from a and the last along b, 90° apart.", "Up to 11 eV, the mean ε₂, smoothed by 0.1 eV, has a peak of 7.3 at 6.7 eV.", "Spin–orbit coupling, which is left out, narrows the least direct gap by 0.21 eV, and may move the onsets by as much."]}, "run_times": {"this_property": ["HSE06 single point with band energies (7 atoms, 72 k-points, bands at 5 k-points): 9 s on 16 vCPUs (AMD EPYC).", "r²SCAN+rVV10 single point with independent-particle optics (7 atoms, 135 k-points, 61 bands, k·p interpolation between the k-points): 29 s on 4 vCPUs (AMD EPYC).", "r²SCAN+rVV10 single point with independent-particle optics (7 atoms, 135 k-points, 1 k-point for the optics, 14 empty bands): 21 s on 4 vCPUs (Intel Xeon).", "Together these used 5.7 vCPU-minutes."]}}